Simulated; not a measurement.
{"formula": "TiMn3Pt12", "space_group": "P4/mmm", "property": "magnetic moments under pressure", "method": {"name": "r²SCAN, from cells of slightly less and more volume with the shape and atoms relaxed, at 0 K", "program": "dft", "known_error": "In our tests of r²SCAN on three strongly magnetic metals, the net moment's fall with pressure was within 12% of the measured one in two of them, but three times too small in YFe₂, and in 29 crystals whose d ln m/d ln V was 1 or more, another meta-GGA found no magnetic order in half, and typically differed by a factor of two in the rest."}, "notes": ["The values leave out spin–orbit coupling.", "The remaining notes are on the crystal's structure and ground state.", "r²SCAN can give a metal moments that are too large, or that the real one lacks, and can choose the wrong order."], "structure": {"cell": {"a": 3.914, "c": 15.642}, "sites": [["Ti", "1a", 0, 0, 0], ["Mn", "1b", 0, 0, 0.5], ["Mn", "2g", 0, 0, 0.252], ["Pt", "1c", 0.5, 0.5, 0], ["Pt", "1d", 0.5, 0.5, 0.5], ["Pt", "2h", 0.5, 0.5, 0.2493], ["Pt", "4i", 0, 0.5, 0.1231], ["Pt", "4i", 0, 0.5, 0.3752]], "relaxed_in": "r²SCAN", "starting_structure": "a calculated one from the Alexandria database"}, "values": {"log_moment_slope_with_log_volume": 0.47, "hydrostatic_bulk_modulus_GPa": 233}, "ground_state": {"method": "r²SCAN", "program": "dft", "energy_above_hull_meV_per_atom": 3, "magnetic_order": "ferromagnetic"}, "notes_on_the_results": {"notes": ["With 2% less and more volume (steps of 0.02 in ln V), and the shape and atoms relaxed, in the same magnetic order, the pressure changes by +4.91 and −4.42 GPa, which is a bulk modulus of 233 GPa. Each 1% of volume changes a by 0.33% and c by 0.34%.", "The integral of the spin density's size, which is 0.96 μB per atom, changes by −0.92% when squeezed and by +0.95% when stretched, so d ln m/d ln V is 0.47. The net moment changes by −0.120 and +0.119 μB per formula unit."]}, "run_times": {"this_property": ["r²SCAN relaxation in a fixed cell, 5 runs (16 atoms, 392 k-points, spin-polarised): from 46 s to 80 s (both of those: 3 steps) on 16 vCPUs (Intel Xeon), summing to 5.0 min."]}}